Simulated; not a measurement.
{"formula": "C24H34Cl4N2O4Ti", "space_group": "P-1", "property": "Bader charges", "method": {"name": "r²SCAN+rVV10, with Bader's analysis of the density", "program": "our DFT code", "known_error": "In our tests on over 100 crystals, our DFT code's and VASP's mean charges of an element differed by 0.01 e in the median, and by about 0.3 e at most, in perchlorates, where our DFT code's match a calculation with all the electrons."}, "notes": ["Sites are numbered by element in the order of the structure's list, and are given only where an element's atoms differ by 0.05 e or more.", "A Bader charge is not an oxidation state: in a salt it's usually smaller, and in an alloy it also counts how the atoms share the space.", "Our own script averages the atoms' charges, and gives any maximum of the density on a bond between two like atoms of a non-metal or metalloid to those atoms.", "The remaining notes are on the crystal's structure and ground state.", "In a crystal of molecules, the gap in r²SCAN+rVV10 was typically 35 to 45% narrower than by G₀W₀ in our tests."], "structure": {"cell": {"a": 8.367, "b": 9.444, "c": 10.092, "alpha": 85.93, "beta": 66.63, "gamma": 66.55}, "sites": [["N", "2i", 0.2226, 0.2072, 0.1771], ["H", "2i", 0.0399, 0.2527, 0.7506], ["H", "2i", 0.0533, 0.0758, 0.39], ["H", "2i", 0.1386, 0.105, 0.5173], ["H", "2i", 0.1227, 0.4632, 0.6209], ["H", "2i", 0.1629, 0.1443, 0.1499], ["H", "2i", 0.2097, 0.7503, 0.3253], ["H", "2i", 0.2169, 0.3976, 0.3727], ["H", "2i", 0.267, 0.7764, 0.4723], ["H", "2i", 0.2698, 0.5966, 0.7074], ["H", "2i", 0.3222, 0.3761, 0.1201], ["H", "2i", 0.3337, 0.586, 0.3978], ["H", "2i", 0.3314, 0.5209, 0.9282], ["H", "2i", 0.3593, 0.2466, 0.443], ["H", "2i", 0.3907, 0.9194, 0.23], ["H", "2i", 0.4614, 0.2808, 0.2616], ["H", "2i", 0.4431, 0.9931, 0.8275], ["H", "2i", 0.4719, 0.9631, 0.3539], ["Ti", "1a", 0, 0, 0], ["C", "2i", 0.0977, 0.1544, 0.4278], ["C", "2i", 0.1056, 0.3105, 0.7875], ["C", "2i", 0.1388, 0.2664, 0.9129], ["C", "2i", 0.1543, 0.4269, 0.7151], ["C", "2i", 0.2242, 0.704, 0.4247], ["C", "2i", 0.2228, 0.3434, 0.9636], ["C", "2i", 0.238, 0.5027, 0.7633], ["C", "2i", 0.2586, 0.3096, 0.0915], ["C", "2i", 0.2714, 0.4608, 0.8866], ["C", "2i", 0.2715, 0.1643, 0.3046], ["C", "2i", 0.3303, 0.2811, 0.3467], ["C", "2i", 0.4329, 0.0023, 0.2624], ["O", "2i", 0.0525, 0.6968, 0.5258], ["O", "2i", 0.0944, 0.1568, 0.9843], ["Cl", "2i", 0.1659, 0.927, 0.7479], ["Cl", "2i", 0.2686, 0.8193, 0.0393]], "relaxed_in": "r²SCAN+rVV10", "starting_structure": "a measured one from the Crystallography Open Database"}, "values": {"mean_charges_e": {"N": -1.27, "H": 0.08, "Ti": 2.21, "C": 0.21, "O": -1.19, "Cl": -0.66}, "charges_of_unlike_sites_e": {"H1": 0.09, "H2": 0.04, "H3": 0.04, "H4": 0.1, "H5": 0.5, "H6": 0.04, "H7": 0.03, "H8": 0.03, "H9": 0.08, "H10": 0.12, "H11": 0.03, "H12": 0.08, "H13": 0.04, "H14": 0.03, "H15": 0.05, "H16": 0.06, "H17": 0.03, "C1": 0.51, "C2": -0.03, "C3": 0.69, "C4": -0.05, "C5": 0.47, "C6": 0.03, "C7": -0.02, "C8": 0.65, "C9": -0.04, "C10": 0.36, "C11": -0.04, "C12": -0.04, "O1": -1.14, "O2": -1.24}, "mean_basin_volumes_Å3": {"N": 12.6, "H": 6.3, "Ti": 7.8, "C": 9.3, "O": 13.2, "Cl": 31.2}}, "ground_state": {"method": "r²SCAN+rVV10", "program": "our DFT code", "energy_above_hull_meV_per_atom": 159, "magnetic_order": "none"}, "notes_on_the_results": {"notes": ["The basins leave out 3% of the cell, where the density is under 0.001 electrons per bohr³."]}, "run_times": {"this_property": ["Our DFT code, r²SCAN+rVV10 single point with Bader charges (69 atoms, 75 k-points): 75 s on 16 vCPUs (Intel Xeon)."]}}